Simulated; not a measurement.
{"formula": "PbPuF6", "space_group": "R-3m", "property": "refractive index and optical absorption", "method": {"name": "r²SCAN by independent particles, moved to HSE06's gap, without excitons, local fields, phonons or spin–orbit coupling", "program": "dft", "known_error": "We have no test on magnets, and in our tests on 54 other crystals with direct gaps over 1.2 eV, it missed the refractive index measured below the gap by 3% on average."}, "notes": ["Spin–orbit coupling, which is left out, splits a partly filled f shell, and may change the gap and this spectrum markedly.", "The onsets share the error of HSE06's gap. We have no test on such magnets, and in our tests on four magnetic dioxides of actinides HSE06 missed the measured gap by 0.3 eV on average.", "Coordinates of k are in the reciprocal axes of the conventional cell.", "The remaining notes are on the crystal's structure and ground state.", "A partly filled 5f shell has several states in r²SCAN, and a calculation can end in one that is up to 0.1 eV per atom above the lowest, with another gap and another ranking of the magnetic orders. An order of the 5f electrons can distort a crystal far more here than it really does: in our tests it strained a cubic one by 3.5%.", "r²SCAN puts the filled 5f levels of plutonium too high and the empty ones too low, so the real gap may be much wider than r²SCAN's, as it was by 1.5 to 2 eV in our tests of three dioxides.", "r²SCAN can choose the wrong magnetic order, or give one to a crystal that really has none."], "caution": "Some of these results are doubtful; see the notes after them.", "structure": {"cell": {"a": 6.391, "c": 16.564}, "sites": [["Pb", "3a", 0, 0, 0], ["Pu", "3b", 0, 0, 0.5], ["F", "18h", 0.1557, 0.8443, 0.5789]], "relaxed_in": "r²SCAN", "starting_structure": "a calculated one from the Open Quantum Materials Database"}, "values": {"refractive_index_at_long_wavelengths": 1.48, "electronic_permittivity": 2.18, "refractive_index_at_589_nm": 1.49, "refractive_index_at_589_nm_by_polarisation": {"across c": 1.49, "along c": 1.51}, "birefringence_at_long_wavelengths": 0.021, "birefringence_at_589_nm": 0.022, "abbe_number": 37, "onset_of_direct_absorption_at_1_per_μm_eV": 3.84, "onset_above_band_gap_eV": 0.05, "onset_of_direct_absorption_at_10_per_μm_eV": 5.55, "direct_absorption_at_589_nm_per_μm": 0, "efficiency_of_an_ideal_solar_cell_0.5_μm_thick_by_direct_absorption_percent": 0.2}, "ground_state": {"method": "r²SCAN", "program": "dft", "energy_above_hull_meV_per_atom": 74, "magnetic_order": "ferromagnetic", "kind_of_order_is_decided_in_this_method": false}, "notes_on_the_results": {"notes": ["Every transition is moved up by 2.43 eV, which makes the least direct gap 3.84 eV, as in HSE06. The band gap in HSE06 is 3.79 eV, and without phonons nothing is absorbed between the two.", "The transition across r²SCAN's least direct gap, at the zone-boundary point k = (0, 0, 1.5), is forbidden or nearly so: its Kane energy 2|p|²/m is under 0.01 eV. No transition at that point up to 3.0 eV higher has a mean Kane energy of 1 eV.", "Up to 11 eV, the mean ε₂, smoothed by 0.1 eV, has 7 peaks, of which the lowest in energy and the most prominent are 0.21 at 4.4 eV, 0.56 at 5.6 eV, 1.5 at 6.2 eV and 3.1 at 10.1 eV.", "The shift exceeds the gap that it corrects, so the strength of the absorption near the edge is uncertain. Where that absorption is strong, the index is uncertain too, even at long wavelengths. In a magnet one shift for all transitions is crude, and those within an ion's own shell, which colour many such crystals, are missing. With Pb and Pu, spin–orbit coupling could lower the edge by anything from almost nothing to about 1.2 eV, and no value from this spectrum is corrected for that. If p, d or f levels of Pb and Pu form a band edge, spin–orbit coupling mixes them, which can brighten a weak or forbidden transition, though not one that parity forbids. r²SCAN misplaces the f levels of Pu, so the transitions from or to them are unreliable.", "The remaining notes are on the crystal's structure and ground state.", "The crystal's relaxation began in space group Fm-3m with 8 atoms in the primitive cell, and didn't keep that symmetry.", "The ground state's moments on plutonium are the spins alone, without the orbital moments that spin–orbit coupling brings. The real moments on plutonium, and their order, may be quite different, or they may vanish.", "The magnetic order is undecided, since the lowest states are too close to rank with confidence.", "The gap depends on the order: in r²SCAN and on the same k-points, another state, with opposed spins and no net moment, has a gap that is 0.14 eV wider."]}, "run_times": {"this_property": ["HSE06 single point with band energies, 2 runs (8 atoms, 50 k-points, bands at 2 k-points, spin-polarised): 2.0 to 2.3 min each on 16 vCPUs.", "PBEsol+U single point, 2 runs (8 atoms, 16 k-points, spin-polarised): 6 to 10 s each on 4 vCPUs (Intel Xeon).", "PBEsol+U search for the lowest filling of the orbitals (8 atoms, 16 k-points, spin-polarised, light settings): 35 s on 4 vCPUs (Intel Xeon).", "r²SCAN single point with independent-particle optics, 2 runs (8 atoms, 6×6×6 k-mesh, spin-polarised): 62 s (1 k-point for the optics, 25 empty bands) and 21 min (49 empty bands, k·p interpolation between the k-points) on 4 vCPUs (Intel Xeon).", "Together these used 2.7 vCPU-hours."]}}